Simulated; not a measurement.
{"material": "amorphous Sb₂₃Te₇₇", "family": "selector and phase-change alloys", "design": {"base": "Te", "second": "Sb", "second_percent": 23, "third": null, "third_percent": 0, "fourth": null, "fourth_percent": 0}, "nominal_atomic_percent": {"Sb": 23.0, "Te": 77.0}, "method": "One cell of this glass, which learned potentials quenched from the melt and DFT then relaxed. One cell's values scatter about the glass's. The melts were cooled under a load, which was chosen to bring six trial glasses near their measured densities. So fast a quench leaves more disorder than a real glass has, and the composition may really crystallise or unmix. VASP then calculated the cells in r²SCAN+rVV10 at one k-point, without spin. A cell counts as relaxed if no force is over 0.15 eV/Å. A learned potential proposes how the ions follow a strain or a field, and directions in which it slides are pinned. That can leave one cell's modulus a fifth too high. The moduli are Voigt's averages, an upper bound. Neighbours are counted within 0.4 Å of the sum of their covalent radii but not across four-membered rings, and their means are over the atoms. The mean bond length averages each kind of bond's median. The formation energy is from the elements' crystals and molecules, whose runs had their own cutoff and k-meshes, with no correction. The electrons' responses are plain r²SCAN's. The spectrum is of independent electrons on a finer mesh, with the empty bands raised by HSE06's shift. Tauc's line is fitted where α is 100,000 to 400,000 per cm. The index is at 1550 nm, from that spectrum alone. The index leaves out the defects' absorption, below the Tauc gap or under 0.25 eV in r²SCAN. A nearly gapless cell's index can be a fifth from the others'.", "check_against_measurements": {"summary": "Against measurements on chalcogenide films and glasses, this method's mean error, and its root-mean-square error in a change, were: density 3% low and 4% (32 cases, and 1 with no value); Young's modulus 14% low and 20% (32 cases); index 7% high and 11% (18 cases); dielectric constant κ 4% high and 24% (8 cases, and 2 with no value); Tauc gap 22% low and 29% (27 cases). Over amorphous materials of all sorts, they were 1% high and 2% for 50 bond lengths, and 1% high and 13% for 53 coordination numbers. Between like materials the Tauc gap did no better than predicting no change. There were too few cases to judge dielectric constant κ. No formation energy or thermal conductivity was compared.", "properties": {"density": {"bar": "met", "least_change_taken_as_resolved": "10%"}, "Young's modulus": {"bar": "missed, with an error in a change of 20%, against a bar of 13% and 44% for predicting no change", "least_change_taken_as_resolved": "22%"}, "refractive index": {"bar": "missed, with an error in a change of 11%, against a bar of 3.5% and 22% for predicting no change", "least_change_taken_as_resolved": "13%"}, "mean bond length": {"bar": "missed, with an error in a change of 2.7% among films, against a bar of 2% and 22% for predicting no change", "least_change_taken_as_resolved": "4%"}, "mean coordination number": {"bar": "missed, with an error in a change of 13% (15% among films), against a bar of 10% and 69% for predicting no change", "least_change_taken_as_resolved": "17%"}}, "failed": {"Tauc gap, between like materials": "an error in a change of 29%, against a bar of 9% and 24% for predicting no change"}}, "atoms_in_the_cell": {"Sb": 24, "Te": 79}, "density_g_per_cm3": 5.965, "youngs_modulus_gpa": 23.403, "mean_coordination": 2.621, "mean_bond_length_angstrom": 2.924, "formation_energy_ev_per_atom": 0.042, "bulk_modulus_gpa": 19.82, "shear_modulus_gpa": 8.979, "failures": [], "structure_from_the_learned_potential": {"cubic_cell_side_angstrom": 15.16, "positions_angstrom": {"Sb": [[2.154, 14.624, 7.16], [1.421, 4.312, 14.223], [8.195, 0.211, 10.085], [5.903, 13.356, 14.763], [2.98, 14.681, 12.116], [3.995, 4.353, 2.663], [11.943, 10.701, 4.659], [9.044, 3.063, 2.158], [8.06, 2.109, 13.634], [3.164, 10.509, 13.484], [6.428, 4.071, 10.536], [14.046, 11.304, 8.424], [9.246, 11.203, 13.317], [1.45, 14.156, 0.821], [10.572, 14.732, 0.34], [12.839, 8.778, 14.198], [15.141, 3.874, 3.81], [13.801, 14.852, 12.285], [9.934, 8.514, 10.711], [2.982, 3.479, 6.424], [12.888, 7.492, 7.134], [13.944, 3.913, 11.117], [5.91, 5.647, 14.349], [8.365, 13.061, 6.825]], "Te": [[0.327, 1.742, 5.712], [6.404, 13.556, 8.842], [8.326, 12.108, 2.784], [4.921, 12.478, 12.227], [10.59, 13.5, 8.695], [10.709, 11.66, 0.838], [5.934, 1.342, 11.508], [12.498, 2.179, 9.267], [13.881, 4.538, 6.772], [9.286, 9.551, 4.14], [12.697, 9.663, 10.99], [2.386, 0.238, 4.328], [12.812, 14.936, 2.389], [12.254, 14.49, 6.692], [3.725, 12.126, 1.52], [14.257, 0.823, 0.233], [5.617, 8.903, 13.165], [12.595, 5.907, 13.785], [11.933, 12.172, 11.903], [8.472, 14.061, 13.195], [11.036, 3.814, 5.829], [2.081, 5.75, 4.31], [0.42, 6.405, 12.312], [4.211, 4.334, 12.29], [0.647, 1.796, 12.629], [1.923, 10.943, 5.246], [7.475, 3.756, 4.741], [0.97, 9.954, 1.973], [13.181, 12.016, 14.588], [14.649, 14.845, 9.49], [10.418, 6.617, 5.253], [6.225, 6.35, 4.339], [6.975, 10.532, 15.062], [5.181, 5.431, 7.153], [1.822, 2.693, 1.757], [3.863, 7.84, 7.546], [1.065, 12.924, 13.417], [8.261, 15.01, 1.946], [9.691, 5.723, 1.464], [10.226, 4.726, 8.945], [8.449, 10.927, 10.438], [3.297, 6.332, 0.402], [5.833, 9.361, 9.037], [13.057, 6.659, 3.117], [8.448, 4.716, 12.459], [0.17, 8.801, 8.213], [7.28, 7.136, 1.68], [9.752, 8.2, 13.502], [10.716, 2.51, 14.953], [5.072, 2.209, 4.488], [6.014, 12.104, 4.846], [4.926, 14.135, 3.069], [3.843, 12.128, 6.931], [3.022, 7.1, 11.357], [1.448, 12.801, 9.745], [1.238, 3.296, 9.876], [11.404, 1.211, 11.639], [8.488, 0.604, 5.77], [12.354, 6.233, 10.1], [11.834, 8.79, 1.738], [14.531, 8.221, 4.921], [14.222, 4.684, 0.498], [3.744, 0.559, 14.663], [7.013, 7.17, 10.376], [8.823, 6.824, 7.666], [7.993, 2.203, 8.016], [11.712, 2.868, 3.336], [2.013, 9.788, 11.01], [3.902, 1.362, 8.265], [4.423, 8.759, 1.582], [7.636, 9.772, 6.541], [1.249, 5.346, 7.983], [4.161, 8.61, 4.32], [6.292, 3.109, 0.564], [0.576, 8.63, 14.728], [14.771, 12.493, 5.881], [14.472, 12.258, 2.151], [10.705, 13.341, 4.591], [11.504, 10.168, 7.404]]}}, "structure_relaxed_by_dft": {"cubic_cell_side_angstrom": 15.354, "positions_angstrom": {"Sb": [[2.22, 14.892, 7.216], [1.087, 4.347, 14.533], [8.402, 0.044, 10.205], [6.083, 13.368, 14.936], [2.913, 14.782, 12.38], [4.031, 4.329, 2.662], [12.062, 10.882, 4.615], [9.097, 3.048, 2.126], [7.892, 1.976, 13.866], [3.053, 10.669, 13.724], [5.901, 3.637, 10.692], [14.278, 11.475, 8.456], [9.253, 11.164, 13.692], [1.435, 14.328, 0.891], [10.547, 14.812, 0.375], [13.016, 8.983, 14.362], [0.0, 3.899, 3.876], [13.819, 15.06, 12.384], [10.095, 8.676, 10.886], [3.197, 3.563, 6.515], [13.362, 7.641, 6.973], [14.282, 4.132, 11.103], [6.01, 5.813, 14.534], [8.516, 13.243, 6.92]], "Te": [[0.41, 1.796, 5.797], [6.542, 13.639, 8.966], [8.414, 12.28, 2.928], [4.878, 12.634, 12.429], [10.747, 13.723, 8.833], [10.777, 11.788, 0.977], [5.84, 1.006, 11.715], [12.725, 2.384, 9.32], [14.182, 4.658, 6.773], [9.42, 9.718, 4.137], [12.768, 10.122, 11.07], [2.432, 0.218, 4.375], [12.871, 15.23, 2.539], [12.415, 14.658, 6.766], [3.728, 12.214, 1.648], [14.417, 0.81, 0.437], [5.131, 8.7, 13.045], [12.831, 6.126, 13.517], [11.921, 12.521, 12.155], [8.557, 14.169, 13.465], [11.241, 4.014, 5.796], [2.166, 5.703, 4.401], [0.34, 6.681, 12.537], [4.078, 4.575, 12.665], [0.594, 2.079, 12.766], [2.057, 11.087, 5.416], [7.535, 3.644, 4.764], [1.18, 10.289, 1.993], [13.241, 12.181, 14.892], [14.923, 15.197, 9.775], [10.832, 6.834, 5.425], [6.344, 6.298, 4.397], [6.867, 10.518, 15.106], [5.427, 5.405, 7.221], [1.731, 2.718, 1.714], [4.142, 7.872, 7.576], [0.947, 13.085, 13.714], [8.279, 15.191, 2.043], [9.806, 5.798, 1.75], [10.595, 4.902, 8.997], [8.527, 11.068, 10.701], [3.53, 6.456, 0.534], [6.25, 9.58, 9.248], [14.162, 6.86, 2.683], [8.298, 4.22, 12.118], [0.326, 9.053, 8.392], [7.396, 7.151, 1.769], [9.92, 8.305, 13.737], [10.588, 2.449, 14.973], [5.063, 2.125, 4.514], [6.102, 12.212, 5.069], [4.951, 14.183, 3.258], [3.937, 12.361, 7.103], [3.045, 7.389, 11.406], [1.391, 13.009, 9.943], [1.433, 3.554, 9.955], [11.61, 1.447, 11.713], [8.422, 0.645, 5.972], [12.66, 6.557, 9.968], [12.144, 8.478, 1.668], [14.926, 8.583, 4.729], [13.761, 4.434, 0.181], [3.691, 0.419, 14.968], [7.301, 7.195, 10.369], [9.004, 6.991, 7.857], [8.358, 2.152, 8.301], [11.874, 2.918, 3.273], [1.875, 10.029, 11.194], [4.071, 1.344, 8.307], [4.188, 8.933, 1.708], [7.822, 9.938, 6.67], [1.3, 5.527, 7.979], [4.338, 8.621, 4.729], [6.326, 3.288, 0.633], [0.625, 8.79, 14.942], [15.139, 12.675, 5.914], [14.534, 12.342, 2.205], [10.82, 13.518, 4.699], [11.796, 10.212, 7.363]]}}, "run_times": ["melt and quench on a learned NEP in LAMMPS, and an anneal on PET-MAD-S 1.6, 6 runs (97 to 103 atoms): 736 to 1,115 s each on 4 vCPUs (AMD EPYC, Intel Xeon).", "r²SCAN+rVV10 relaxation in VASP, 5 runs (97 to 103 atoms): 1,164 to 1,839 s each on 16 vCPUs (AMD EPYC, Intel Xeon).", "a step, with no result, 4 runs: 85 to 162 s each on 16 vCPUs (AMD EPYC, Intel Xeon).", "r²SCAN+rVV10 elastic constants in VASP, 5 runs (97 to 103 atoms): 1,075 to 1,729 s each on 16 vCPUs (AMD EPYC, Intel Xeon).", "HSE06 levels in VASP, 4 runs (97 to 103 atoms): 198 to 312 s each on 16 vCPUs (AMD EPYC, Intel Xeon).", "r²SCAN optical spectrum in VASP, 4 runs (97 to 103 atoms): 536 to 1,125 s each on 16 vCPUs (AMD EPYC, Intel Xeon)."]}